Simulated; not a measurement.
{"formula": "Mn4Si5O15", "space_group": "P-1", "property": "Bader charges", "method": {"name": "r²SCAN+U (U = 1.7 eV on Mn), with Bader's analysis of the density", "program": "our DFT code", "known_error": "In our tests on over 100 crystals, our DFT code's and VASP's mean charges of an element differed by 0.01 e in the median, and by about 0.3 e at most, in perchlorates, where our DFT code's match a calculation with all the electrons."}, "notes": ["Sites are numbered by element in the order of the structure's list, and are given only where an element's atoms differ by 0.05 e or more.", "A Bader charge is not an oxidation state: in a salt it's usually smaller, and in an alloy it also counts how the atoms share the space.", "Our own script averages the atoms' charges, and gives any maximum of the density on a bond between two like atoms of a non-metal or metalloid to those atoms.", "The remaining notes are on the crystal's structure and ground state.", "In our tests on oxides, the gap in r²SCAN with a U missed measured ones by 0.5 eV on average, and was about as often too wide as too narrow.", "r²SCAN+U can choose the wrong magnetic order, or give one to a crystal that really has none."], "caution": "The crystal's structure or ground state is in some doubt; see the notes after the results.", "values": {"mean_charges_e": {"Mn": 1.74, "Si": 3.33, "O": -1.58}, "charges_of_unlike_sites_e": {"Mn1": 1.59, "Mn2": 1.9, "Mn3": 1.56, "Mn4": 1.93, "O1": -1.49, "O2": -1.56, "O3": -1.59, "O4": -1.57, "O5": -1.47, "O6": -1.54, "O7": -1.49, "O8": -1.5, "O9": -1.69, "O10": -1.68, "O11": -1.56, "O12": -1.68, "O13": -1.47, "O14": -1.67, "O15": -1.68}, "mean_basin_volumes_Å3": {"Mn": 9.4, "Si": 2.8, "O": 15.0}}, "structure": {"cell": {"a": 6.566, "b": 7.386, "c": 12.002, "alpha": 106.08, "beta": 94.97, "gamma": 93.71}, "sites": [["Mn", "2i", 0.0365, 0.1076, 0.1656], ["Mn", "2i", 0.1212, 0.3249, 0.4495], ["Mn", "2i", 0.1869, 0.4948, 0.7341], ["Mn", "2i", 0.2485, 0.7398, 0.0317], ["Si", "2i", 0.1652, 0.0622, 0.6492], ["Si", "2i", 0.2255, 0.2727, 0.9161], ["Si", "2i", 0.2956, 0.5408, 0.2549], ["Si", "2i", 0.381, 0.7274, 0.5177], ["Si", "2i", 0.4873, 0.2005, 0.1219], ["O", "2i", 0.0269, 0.0847, 0.343], ["O", "2i", 0.0358, 0.1731, 0.9614], ["O", "2i", 0.0987, 0.4021, 0.2637], ["O", "2i", 0.1113, 0.242, 0.6047], ["O", "2i", 0.1807, 0.5941, 0.545], ["O", "2i", 0.2037, 0.4846, 0.9112], ["O", "2i", 0.2549, 0.6447, 0.1566], ["O", "2i", 0.2705, 0.8272, 0.8912], ["O", "2i", 0.2629, 0.1494, 0.7857], ["O", "2i", 0.3304, 0.943, 0.5754], ["O", "2i", 0.3335, 0.0356, 0.1346], ["O", "2i", 0.3722, 0.6923, 0.3782], ["O", "2i", 0.3997, 0.3108, 0.4296], ["O", "2i", 0.4321, 0.2582, 0.9993], ["O", "2i", 0.4881, 0.4025, 0.2249]], "relaxed_in": "r²SCAN+U (U = 1.7 eV on Mn)", "starting_structure": "a calculated one from the Materials Project"}, "ground_state": {"method": "r²SCAN+U", "program": "our DFT code", "energy_above_hull_meV_per_atom": 67, "magnetic_order": "antiferromagnetic", "kind_of_order_is_decided_in_this_method": false}, "notes_on_the_results": {"notes": ["The remaining notes are on the crystal's structure and ground state.", "The magnetic order is undecided, since the lowest states are too close to rank with confidence."]}, "run_times": {"this_property": ["Our DFT code, r²SCAN+U single point with Bader charges (96 atoms, 42 k-points, spin-polarised): 6.3 min on 32 vCPUs (Intel Xeon)."]}}